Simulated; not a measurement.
{"formula": "CsCdUBr6", "space_group": "P312", "property": "effective masses", "method": {"name": "r²SCAN+U without spin–orbit coupling or phonons, as the bare bands' conductivity masses, averaged over each edge's carriers at 300 K", "program": "The DFT code and BoltzTraP2 26.3.1"}, "notes": ["A carrier's mass is the harmonic mean over directions.", "The distance to the next band is the least at one k-point, among the states within 0.1 eV of the edge.", "A density-of-states mass is that of one band with both spins which would hold as many carriers.", "Spin–orbit coupling splits a degenerate valence top, and can make the holes' density-of-states mass lighter.", "The moments are held in their order, which a real crystal may have lost at 300 K. Another order, even of nearly the same energy, can halve or double a heavy mass.", "Values are capped at 50 mₑ. A heavier mass is only rough, and the interpolation's noise can make it far too light.", "These masses can depend strongly on the U, and with the same U two codes differed by a quarter in one of our tests. Real carriers in such a crystal may hop as small polarons, which are left out.", "In reality an actinide's 5f bands are much changed by spin–orbit coupling and by correlation, which are left out, so the figures for any edge that is made of them are only a rough guide.", "The remaining notes are on the crystal's structure and ground state.", "The ground state's moments on uranium are the spins alone, without the orbital moments that spin–orbit coupling brings. The real moments on uranium, and their order, may be quite different, or they may vanish.", "In our tests on UO₂, CeO₂ and CeF₃, the gap in r²SCAN+U was about 1 to 3 eV too narrow (against the measured gaps in Chen and Kaltsoyannis, J. Phys. Chem. C 126, 11426, 2022; Lukens et al., Chemical Science, 2023; and Itoh et al., Journal of Luminescence, 2009).", "With spin–orbit coupling a gap in r²SCAN+U is usually too narrow, so it needn't be nearer the real one than the gap without.", "r²SCAN+U can choose the wrong magnetic order, or give one to a crystal that really has none."], "caution": "Some of these results are doubtful; see the notes after them.", "structure": {"cell": {"a": 7.405, "c": 8.105}, "sites": [["Cs", "1a", 0, 0, 0], ["Cd", "1d", "1/3", "2/3", 0.5], ["U", "1f", "2/3", "1/3", 0.5], ["Br", "6l", 0.0136, 0.3775, 0.2964]], "relaxed_in": "r²SCAN+U (U = 1 eV on uranium)", "starting_structure": "a calculated one from the Alexandria database"}, "values": {"electron_mass_mₑ": 0.81, "electron_masses_by_direction_mₑ": {"in the ab plane": 0.71, "along c": 1.1}, "electron_density_of_states_mass_mₑ": 0.49, "effective_density_of_conduction_states_at_300_K_per_cm3": 8.7e+18, "conduction_bottom_at": "Γ", "distance_to_the_next_conduction_band_of_its_spin_eV": 0.96, "distance_to_the_conduction_bottom_of_the_other_spin_eV": 0.08, "hole_mass_mₑ": "over 50", "hole_masses_by_direction_mₑ": {"in the ab plane": "over 50", "along c": "over 50"}, "hole_density_of_states_mass_mₑ": 29, "effective_density_of_valence_states_at_300_K_per_cm3": 3.8e+21, "valence_top_at": "A", "distance_to_the_next_valence_band_of_its_spin_eV": 0.0, "distance_to_the_valence_top_of_the_other_spin_eV": 2.4}, "ground_state": {"method": "r²SCAN+U", "program": "dft", "energy_above_hull_meV_per_atom": 36, "magnetic_order": "ferromagnetic", "kind_of_order_is_decided_in_this_method": false}, "notes_on_the_results": {"notes": ["The valence band comes within 0.02 eV of its top at Γ too.", "Holes, whose edge lies at A: 180 mₑ in the ab plane and 1600 along c, with a harmonic mean of 260. Their band comes within 0.02 eV of that edge at Γ, where the gap counts as direct. Their density-of-states mass, that of one band with both spins which would hold as many carriers as all their valleys do, is 28.6 mₑ. Two bands of one spin meet at the edge, to within 5 meV. The other spin's edge lies about 2.40 eV lower.", "The remaining notes are on the crystal's structure and ground state.", "The magnetic order is undecided, since the lowest states are too close to rank with confidence. The spins lie 7.4 Å or more apart and hardly couple, so they would be paramagnetic at all but the lowest temperatures."], "on_the_method": {"known_error": "We have no test on magnets or on bands as narrow as its holes', whose masses depend strongly on the functional and the U, and whose real carriers often hop as small polarons."}}, "run_times": {"this_property": ["r²SCAN+U single point with band energies, 5 runs (9 atoms, 150 k-points, spin-polarised): from 17 s (bands at 24 k-points) to 2.1 min (bands at 320 k-points) on 16 vCPUs, summing to 5.0 min.", "r²SCAN+U single point with band energies (9 atoms, 150 k-points, bands at 1 k-point, spin-polarised): 2.5 min on 4 vCPUs (Intel Xeon).", "BoltzTraP2, band interpolation and Boltzmann transport (9 atoms, 5 bands, 97 irreducible k-points): 4 s on 4 vCPUs (AMD EPYC).", "Together these used 90 vCPU-minutes."]}}